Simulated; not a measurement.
{"formula": "SrAg2Al2", "space_group": "I4/mmm", "property": "optical response and colour of a metal", "method": {"name": "r²SCAN", "program": "dft", "known_error": "In our tests on 21 metals, its reflectance near 633 nm missed the measured one by 4 percentage points in the median, but by 19 to 28 in copper, TiN and AuAl₂, and in an earlier test by 38 in VN."}, "notes": ["The spectrum is that of independent particles, without local fields or spin–orbit coupling. The free electrons' damping isn't calculated, but taken as 0.1 eV. The transitions between bands are smeared by 0.1 eV, and their lifetimes, which would smooth peaks and dips, are left out.", "A reflectance is a flat surface's at normal incidence, and the colour is that of its mirror reflection in daylight. They and ε are means over polarisations. The film is free-standing and has that mean ε, and the sunlight is AM1.5G. The sphere is far smaller than the wavelength, and a value for a range is a mean over photon energy.", "r²SCAN puts the filled d bands of Ag too high, so any transitions from them begin too low, in a true metal by some tenths of an eV.", "The lowest plasmon is taken as the first energy at which ε₁ rises through zero with an ε₂ under 2, or under 5 if that zero is sharp. The strongest peak of energy loss can lie far higher. Over 8 eV ε₁ often grazes zero, so the plasmon can be many eV wide, and another zero could have counted. Its energy hasn't been tested against measurement."], "caution": "The crystal's structure or ground state is in some doubt; see the notes after the results.", "values": {"unscreened_plasma_energy_of_free_electrons_eV": 5.7, "least_unscreened_plasma_energy_over_polarisations_eV": 5.36, "polarisation_of_plasmon_and_onset": "along c", "lowest_plasmon_eV": 9.51, "interband_onset_eV": null, "reflectance_percent": {"450 nm": 63, "550 nm": 73, "633 nm": 71, "650 nm": 71}, "permittivity_at_633_nm": {"ε1": -12, "ε2": 13}, "interband_ε2": {"0.5 eV": 40, "0.75 eV": 42, "1 eV": 27, "1.25 eV": 24, "1.5 eV": 19, "2 eV": 12, "3 eV": 5.2, "5 eV": 4.4}, "plasmonic_quality_−ε1/ε2_at_633_nm": 0.93, "colour_CIELAB": {"L*": 87, "a*": -1, "b*": 7, "C*": 7}, "sunlight_absorbed_by_an_opaque_piece_percent": 28, "daylight_through_a_10_nm_film_percent": 37, "width_of_hyperbolic_range_eV": 0.0, "absorption_of_a_small_sphere_in_water_um2_per_um3": {"400 to 700 nm": 31, "700 to 1350 nm": 4.0}, "mean_interband_ε2_from_800_to_2500_nm": 30}, "structure": {"cell": {"a": 4.657, "c": 10.282}, "sites": [["Sr", "2a", 0, 0, 0], ["Ag", "4d", 0, 0.5, 0.25], ["Al", "4e", 0, 0, 0.3716]], "relaxed_in": "r²SCAN", "starting_structure": "a calculated one from the Alexandria database"}, "ground_state": {"method": "r²SCAN", "program": "dft", "energy_above_hull_meV_per_atom": 58, "magnetic_order": "none"}, "notes_on_the_results": {"notes": ["The free electrons' plasma energy is 5.70 eV (5.4 across c and 6.3 along c). The plasmon is given for light polarised along c, where the crystal conducts best. That polarisation's ε₁ first rises through zero at 4.25 eV, but with an ε₂ of 3.3 that is too damped to count as a plasmon. With such a loss a zero counts only if its width is under a fifth of its energy, and this one's width is 2.12 eV. The lowest zero that is sharp, or has little loss, is the plasmon at 9.51 eV.", "For light polarised along c, the ε₂ of the transitions between bands is already over 1 at 0.3 eV, the lowest energy that is looked at, so no onset is given. A clear window, in which it stays under 1 just above the plasmon, is looked for only where the plasmon lies under 5 eV.", "At 633 nm, by axis, ε is −11 + 16i across c and −15 + 7.5i along c. Depending on the polarisation, it reflects 66% across c and 81% along c, a contrast of 15 points.", "Between 0.5 and 5 eV, a small sphere of it in water absorbs with its most prominent peak at 3.11 eV, where its cross-section for each volume is 82 μm² per μm³ and ε is −3.4 + 2.3i. The sphere's plasmon needs ε₁ near −3.5 and a small ε₂.", "From 4.26 eV to 4.61 eV, ε₁ is negative for one polarisation and positive for another, and that is the widest of several such stretches. But to count as hyperbolic it has to be larger in size than ε₂ in both, and no such range is 0.05 eV wide. Within that stretch it comes nearest at 4.48 eV, where ε is −1.6 + 4.6i across c and 0.94 + 4.2i along c.", "The remaining notes are on the crystal's structure and ground state.", "Another structure of this formula, one built by analogy with a form of SrAu₂Al₂, in space group P4/nmm, lies 12 meV per atom below the crystal."]}, "run_times": {"this_property": ["r²SCAN single point with independent-particle optics (5 atoms, 600 k-points, 67 bands, k·p interpolation between the k-points): 27 s on 4 vCPUs (AMD EPYC)."]}}